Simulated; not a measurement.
{"material": "amorphous Al₀.₉Ca₀.₁O₁.₄₅ on GaN", "family": "amorphous insulators on GaN and silicon carbide", "design": {"channel": "GaN", "host": "Al", "guest": "Ca", "share": 0.1, "nitrogen": 0}, "what": "one periodic stack of amorphous Al₀.₉Ca₀.₁O₁.₄₅ and GaN(0001), with two interfaces", "formula": "Al46Ca5Ga120H18N120O83", "method": "Quenched from the melt with the learned potential PET-MAD, and partly relaxed in r²SCAN with the channel's inner planes held. The barriers use this stack's line-up, HSE06 edges for the channel, and dielectric-dependent PBE0 edges for the vibrating glass. The channel is two mirrored halves, whose backs are capped with hydrogen and face each other across a gap.", "check_against_measurements": {"summary": "Barriers for holes were compared with 18 photoemission values from three groups, mostly of simple oxides on GaN. A change of insulator within one group's values was 0.63 eV off, against 1.03 eV for predicting no change, but among the metal oxides alone it was hardly better than predicting no change. Barriers for electrons failed the same check (1.6 eV off, no better than no change), and oxynitrides, the interface's own dipole and the other properties are unchecked.", "properties": {"barrier for holes": {"bar": "missed, with an error in a change of 0.63 eV, where 0.5 was allowed and predicting no change gives 1.03", "least_change_taken_as_resolved": "0.65 eV"}}, "failed": {"barrier for electrons": "an error in a change of 1.63 eV, against a bar of 0.50 and 1.60 for predicting no change"}}, "known_limit": "Against 12 measured cases on GaN and SiC, ten of this method's conduction edges were within about 0.8 eV, as often high as low. MgO's was about 3 eV too low, and that of an oxide of Al and Ti 1.5 eV too high. So a change in the barrier for electrons between insulators was no better than predicting none.", "caveats": ["By our own rule, a cell is partly crystallised if its cations' strongest Bragg peak is over half a perfect crystal's. Glassy ones have 0.15 to 0.4 of it, and some lie between.", "The hybrid's gaps of these glasses can miss those of real films by about 2 eV either way. Silica's is 9.9 eV against a measured 8.9 (Afanas'ev and Stesmans, 2000), and MgO's barriers on GaN are 2.3 eV for holes and 0.1 for electrons, against a measured 1.2 and 2.8 (Supardan and colleagues, 2019)."], "against_photoemission": "This very pair wasn't compared. In the check's Al₂O₃ on GaN, the insulator's conduction edge over the channel's valence edge is 0.13 eV above the median of 3 series of measurements (whose values span 0.8 eV), and the barrier for holes is within 0.1 eV of the median of 2 series of measurements (whose values span 0.8 eV). This design may miss by another amount.", "quench_ps": 13.8, "partly_crystallised": false, "strongest_bragg_peak_of_the_cations": 0.182, "barriers_ev": {"electrons": 2.127, "holes": 1.799}, "r2scan_gap_at_one_k_point_ev": 2.174, "largest_force_left_ev_angstrom": 0.059, "structure_from_learned_potential": {"lattice_angstrom": [[9.567, 5.524, 0.0], [-9.567, 5.524, 0.0], [0.0, 0.0, 46.206]], "sites_fractional": [["Ga", 0.0043, 0.5055, 0.6064], ["Ga", 0.1698, 0.8321, 0.6072], ["Ga", 0.0101, 0.9962, 0.6093], ["Ga", 0.1646, 0.3285, 0.6047], ["Ga", 0.3332, 0.6625, 0.6063], ["Ga", 0.3383, 0.1633, 0.6075], ["Ga", 0.4999, 0.4983, 0.6059], ["Ga", 0.6707, 0.828, 0.6064], ["Ga", 0.5051, 0.9946, 0.606], ["Ga", 0.6705, 0.3309, 0.607], ["Ga", 0.8316, 0.6606, 0.6094], ["Ga", 0.834, 0.1603, 0.6071], ["N", 0.1728, 0.6689, 0.592], ["N", 0.3385, 0.9975, 0.593], ["N", 0.1723, 0.1653, 0.5931], ["N", 0.3324, 0.4964, 0.5925], ["N", 0.5029, 0.8276, 0.5936], ["N", 0.5024, 0.3322, 0.5939], ["N", 0.6678, 0.6629, 0.5929], ["N", 0.84, 0.9954, 0.594], ["N", 0.67, 0.163, 0.5927], ["N", 0.833, 0.4976, 0.5933], ["N", 0.999, 0.8249, 0.5942], ["N", 0.997, 0.3318, 0.5937], ["Ga", 0.1675, 0.6675, 0.5505], ["Ga", 0.3337, 0.9995, 0.5509], ["Ga", 0.1673, 0.1657, 0.551], ["Ga", 0.3334, 0.4999, 0.5505], ["Ga", 0.5002, 0.8325, 0.5509], ["Ga", 0.5001, 0.3329, 0.5513], ["Ga", 0.6675, 0.6663, 0.5509], ["Ga", 0.8349, 0.9994, 0.5514], ["Ga", 0.6674, 0.1666, 0.5508], ["Ga", 0.8331, 0.5003, 0.5513], ["Ga", 0.9994, 0.8317, 0.5518], ["Ga", 0.9989, 0.3334, 0.551], ["N", 0.0, 0.5, 0.5372], ["N", 0.1667, 0.8333, 0.5372], ["N", 0.0, 0.0, 0.5372], ["N", 0.1667, 0.3333, 0.5372], ["N", 0.3333, 0.6667, 0.5372], ["N", 0.3333, 0.1667, 0.5372], ["N", 0.5, 0.5, 0.5372], ["N", 0.6667, 0.8333, 0.5372], ["N", 0.5, 0.0, 0.5372], ["N", 0.6667, 0.3333, 0.5372], ["N", 0.8333, 0.6667, 0.5372], ["N", 0.8333, 0.1667, 0.5372], ["Ga", 0.0, 0.5, 0.4948], ["Ga", 0.1667, 0.8333, 0.4948], ["Ga", 0.0, 0.0, 0.4948], ["Ga", 0.1667, 0.3333, 0.4948], ["Ga", 0.3333, 0.6667, 0.4948], ["Ga", 0.3333, 0.1667, 0.4948], ["Ga", 0.5, 0.5, 0.4948], ["Ga", 0.6667, 0.8333, 0.4948], ["Ga", 0.5, 0.0, 0.4948], ["Ga", 0.6667, 0.3333, 0.4948], ["Ga", 0.8333, 0.6667, 0.4948], ["Ga", 0.8333, 0.1667, 0.4948], ["N", 0.1667, 0.6667, 0.481], ["N", 0.3333, 1.0, 0.481], ["N", 0.1667, 0.1667, 0.481], ["N", 0.3333, 0.5, 0.481], ["N", 0.5, 0.8333, 0.481], ["N", 0.5, 0.3333, 0.481], ["N", 0.6667, 0.6667, 0.481], ["N", 0.8333, 1.0, 0.481], ["N", 0.6667, 0.1667, 0.481], ["N", 0.8333, 0.5, 0.481], ["N", 0.0, 0.8333, 0.481], ["N", 1.0, 0.3333, 0.481], ["Ga", 0.1667, 0.6667, 0.4386], ["Ga", 0.3333, 1.0, 0.4386], ["Ga", 0.1667, 0.1667, 0.4386], ["Ga", 0.3333, 0.5, 0.4386], ["Ga", 0.5, 0.8333, 0.4386], ["Ga", 0.5, 0.3333, 0.4386], ["Ga", 0.6667, 0.6667, 0.4386], ["Ga", 0.8333, 1.0, 0.4386], ["Ga", 0.6667, 0.1667, 0.4386], ["Ga", 0.8333, 0.5, 0.4386], ["Ga", 0.0, 0.8333, 0.4386], ["Ga", 1.0, 0.3333, 0.4386], ["N", 0.0, 0.5, 0.4248], ["N", 0.1667, 0.8333, 0.4248], ["N", 0.0, 0.0, 0.4248], ["N", 0.1667, 0.3333, 0.4248], ["N", 0.3333, 0.6667, 0.4248], ["N", 0.3333, 0.1667, 0.4248], ["N", 0.5, 0.5, 0.4248], ["N", 0.6667, 0.8333, 0.4248], ["N", 0.5, 0.0, 0.4248], ["N", 0.6667, 0.3333, 0.4248], ["N", 0.8333, 0.6667, 0.4248], ["N", 0.8333, 0.1667, 0.4248], ["Ga", 0.0, 0.5, 0.3824], ["Ga", 0.1667, 0.8333, 0.3824], ["Ga", 0.0, 0.0, 0.3824], ["Ga", 0.1667, 0.3333, 0.3824], ["Ga", 0.3333, 0.6667, 0.3824], ["Ga", 0.3333, 0.1667, 0.3824], ["Ga", 0.5, 0.5, 0.3824], ["Ga", 0.6667, 0.8333, 0.3824], ["Ga", 0.5, 0.0, 0.3824], ["Ga", 0.6667, 0.3333, 0.3824], ["Ga", 0.8333, 0.6667, 0.3824], ["Ga", 0.8333, 0.1667, 0.3824], ["N", 0.1667, 0.6667, 0.3685], ["N", 0.3333, 1.0, 0.3685], ["N", 0.1667, 0.1667, 0.3685], ["N", 0.3333, 0.5, 0.3685], ["N", 0.5, 0.8333, 0.3685], ["N", 0.5, 0.3333, 0.3685], ["N", 0.6667, 0.6667, 0.3685], ["N", 0.8333, 1.0, 0.3685], ["N", 0.6667, 0.1667, 0.3685], ["N", 0.8333, 0.5, 0.3685], ["N", 0.0, 0.8333, 0.3685], ["N", 1.0, 0.3333, 0.3685], ["H", 0.3333, 1.0, 0.3465], ["H", 0.1667, 0.1667, 0.3465], ["H", 0.3333, 0.5, 0.3465], ["H", 0.5, 0.8333, 0.3465], ["H", 0.6667, 0.6667, 0.3465], ["H", 0.6667, 0.1667, 0.3465], ["H", 0.8333, 0.5, 0.3465], ["H", 0.0, 0.8333, 0.3465], ["H", 1.0, 0.3333, 0.3465], ["Ga", 0.0018, 0.5112, 0.9997], ["Ga", 0.176, 0.8451, 0.0], ["Ga", 0.0021, 0.0037, 0.9985], ["Ga", 0.169, 0.346, 0.998], ["Ga", 0.3374, 0.6715, 0.001], ["Ga", 0.3411, 0.1725, 0.0012], ["Ga", 0.4988, 0.5061, 0.001], ["Ga", 0.6679, 0.8405, 0.0024], ["Ga", 0.5034, 0.0052, 0.0023], ["Ga", 0.6709, 0.3404, 0.0008], ["Ga", 0.8314, 0.6707, 0.0007], ["Ga", 0.8364, 0.1779, 0.9977], ["N", 0.1699, 0.675, 0.013], ["N", 0.3381, 0.0065, 0.0156], ["N", 0.1691, 0.1734, 0.0109], ["N", 0.3331, 0.5039, 0.0149], ["N", 0.5029, 0.8393, 0.0157], ["N", 0.5037, 0.3408, 0.0151], ["N", 0.6672, 0.6724, 0.0144], ["N", 0.8391, 0.0103, 0.0126], ["N", 0.6704, 0.1729, 0.0138], ["N", 0.8362, 0.5079, 0.0143], ["N", 0.0032, 0.8379, 0.0131], ["N", 0.0012, 0.3424, 0.0135], ["Ga", 0.167, 0.6676, 0.0558], ["Ga", 0.3339, 0.0006, 0.0571], ["Ga", 0.1669, 0.168, 0.0551], ["Ga", 0.3329, 0.4999, 0.0564], ["Ga", 0.5001, 0.8337, 0.0571], ["Ga", 0.5008, 0.3343, 0.0566], ["Ga", 0.6665, 0.6668, 0.0566], ["Ga", 0.8349, 0.0025, 0.0556], ["Ga", 0.6679, 0.1677, 0.0561], ["Ga", 0.834, 0.5009, 0.0564], ["Ga", 0.0007, 0.8341, 0.0558], ["Ga", 0.0002, 0.3344, 0.0556], ["N", 0.0, 0.5, 0.0701], ["N", 0.1667, 0.8333, 0.0701], ["N", 0.0, 0.0, 0.0701], ["N", 0.1667, 0.3333, 0.0701], ["N", 0.3333, 0.6667, 0.0701], ["N", 0.3333, 0.1667, 0.0701], ["N", 0.5, 0.5, 0.0701], ["N", 0.6667, 0.8333, 0.0701], ["N", 0.5, 0.0, 0.0701], ["N", 0.6667, 0.3333, 0.0701], ["N", 0.8333, 0.6667, 0.0701], ["N", 0.8333, 0.1667, 0.0701], ["Ga", 0.0, 0.5, 0.1124], ["Ga", 0.1667, 0.8333, 0.1124], ["Ga", 0.0, 0.0, 0.1124], ["Ga", 0.1667, 0.3333, 0.1124], ["Ga", 0.3333, 0.6667, 0.1124], ["Ga", 0.3333, 0.1667, 0.1124], ["Ga", 0.5, 0.5, 0.1124], ["Ga", 0.6667, 0.8333, 0.1124], ["Ga", 0.5, 0.0, 0.1124], ["Ga", 0.6667, 0.3333, 0.1124], ["Ga", 0.8333, 0.6667, 0.1124], ["Ga", 0.8333, 0.1667, 0.1124], ["N", 0.1667, 0.6667, 0.1263], ["N", 0.3333, 1.0, 0.1263], ["N", 0.1667, 0.1667, 0.1263], ["N", 0.3333, 0.5, 0.1263], ["N", 0.5, 0.8333, 0.1263], ["N", 0.5, 0.3333, 0.1263], ["N", 0.6667, 0.6667, 0.1263], ["N", 0.8333, 1.0, 0.1263], ["N", 0.6667, 0.1667, 0.1263], ["N", 0.8333, 0.5, 0.1263], ["N", 0.0, 0.8333, 0.1263], ["N", 1.0, 0.3333, 0.1263], ["Ga", 0.1667, 0.6667, 0.1686], ["Ga", 0.3333, 1.0, 0.1686], ["Ga", 0.1667, 0.1667, 0.1686], ["Ga", 0.3333, 0.5, 0.1686], ["Ga", 0.5, 0.8333, 0.1686], ["Ga", 0.5, 0.3333, 0.1686], ["Ga", 0.6667, 0.6667, 0.1686], ["Ga", 0.8333, 1.0, 0.1686], ["Ga", 0.6667, 0.1667, 0.1686], ["Ga", 0.8333, 0.5, 0.1686], ["Ga", 0.0, 0.8333, 0.1686], ["Ga", 1.0, 0.3333, 0.1686], ["N", 0.0, 0.5, 0.1825], ["N", 0.1667, 0.8333, 0.1825], ["N", 0.0, 0.0, 0.1825], ["N", 0.1667, 0.3333, 0.1825], ["N", 0.3333, 0.6667, 0.1825], ["N", 0.3333, 0.1667, 0.1825], ["N", 0.5, 0.5, 0.1825], ["N", 0.6667, 0.8333, 0.1825], ["N", 0.5, 0.0, 0.1825], ["N", 0.6667, 0.3333, 0.1825], ["N", 0.8333, 0.6667, 0.1825], ["N", 0.8333, 0.1667, 0.1825], ["Ga", 0.0, 0.5, 0.2248], ["Ga", 0.1667, 0.8333, 0.2248], ["Ga", 0.0, 0.0, 0.2248], ["Ga", 0.1667, 0.3333, 0.2248], ["Ga", 0.3333, 0.6667, 0.2248], ["Ga", 0.3333, 0.1667, 0.2248], ["Ga", 0.5, 0.5, 0.2248], ["Ga", 0.6667, 0.8333, 0.2248], ["Ga", 0.5, 0.0, 0.2248], ["Ga", 0.6667, 0.3333, 0.2248], ["Ga", 0.8333, 0.6667, 0.2248], ["Ga", 0.8333, 0.1667, 0.2248], ["N", 0.1667, 0.6667, 0.2387], ["N", 0.3333, 1.0, 0.2387], ["N", 0.1667, 0.1667, 0.2387], ["N", 0.3333, 0.5, 0.2387], ["N", 0.5, 0.8333, 0.2387], ["N", 0.5, 0.3333, 0.2387], ["N", 0.6667, 0.6667, 0.2387], ["N", 0.8333, 1.0, 0.2387], ["N", 0.6667, 0.1667, 0.2387], ["N", 0.8333, 0.5, 0.2387], ["N", 0.0, 0.8333, 0.2387], ["N", 1.0, 0.3333, 0.2387], ["H", 0.3333, 1.0, 0.2608], ["H", 0.1667, 0.1667, 0.2608], ["H", 0.3333, 0.5, 0.2608], ["H", 0.5, 0.8333, 0.2608], ["H", 0.6667, 0.6667, 0.2608], ["H", 0.6667, 0.1667, 0.2608], ["H", 0.8333, 0.5, 0.2608], ["H", 0.0, 0.8333, 0.2608], ["H", 1.0, 0.3333, 0.2608], ["O", 0.1128, 0.3545, 0.7315], ["Al", 0.7247, 0.8555, 0.8777], ["Al", 0.0404, 0.7656, 0.8051], ["O", 0.88, 0.9657, 0.8556], ["O", 0.6702, 0.3623, 0.9615], ["O", 0.7006, 0.5244, 0.8253], ["O", 0.9443, 0.4724, 0.7398], ["O", 0.4755, 0.0475, 0.911], ["O", 0.0209, 0.5714, 0.6431], ["O", 0.2369, 0.0483, 0.9141], ["O", 0.4389, 0.0202, 0.7968], ["O", 0.3917, 0.1798, 0.9623], ["O", 0.7576, 0.2941, 0.8743], ["Ca", 0.0948, 0.8303, 0.8742], ["O", 0.9485, 0.5896, 0.7934], ["O", 0.507, 0.18, 0.7461], ["Al", 0.1354, 0.3789, 0.8161], ["O", 0.2157, 0.2881, 0.9047], ["O", 0.4984, 0.3313, 0.9134], ["Al", 0.1786, 0.6836, 0.6607], ["Al", 0.0016, 0.3705, 0.9463], ["O", 0.1721, 0.6839, 0.6975], ["O", 0.4615, 0.7931, 0.7902], ["Al", 0.7703, 0.031, 0.7365], ["O", 0.2566, 0.5367, 0.8834], ["Al", 0.8054, 0.8268, 0.9453], ["Al", 0.5286, 0.1518, 0.6594], ["O", 0.6745, 0.4071, 0.7097], ["O", 0.4012, 0.2924, 0.8626], ["O", 0.629, 0.6446, 0.702], ["O", 0.0701, 0.0022, 0.6456], ["Al", 0.044, 0.0537, 0.7743], ["O", 0.353, 0.9005, 0.7412], ["Al", 0.3829, 0.0493, 0.721], ["O", 0.7261, 0.0582, 0.7752], ["O", 0.7062, 0.3031, 0.7906], ["Al", 0.269, 0.7247, 0.7279], ["Al", 0.5212, 0.1906, 0.7838], ["O", 0.2348, 0.5625, 0.8239], ["O", 0.3683, 0.1362, 0.6469], ["Al", 0.6136, 0.502, 0.7303], ["O", 0.1587, 0.3409, 0.6446], ["O", 0.79, 0.8327, 0.9095], ["O", 0.8492, 0.2209, 0.9585], ["Al", 0.0344, 0.5227, 0.7716], ["O", 0.9798, 0.9619, 0.9578], ["Al", 0.3081, 0.4793, 0.7312], ["O", 0.6708, 0.937, 0.7004], ["Al", 0.218, 0.6314, 0.8588], ["O", 0.9546, 0.3575, 0.6821], ["Ca", 0.8404, 0.4858, 0.6734], ["O", 0.4762, 0.7991, 0.9115], ["Al", 0.3365, 0.8497, 0.7796], ["O", 0.4808, 0.4823, 0.9616], ["O", 0.3042, 0.6376, 0.6469], ["O", 0.7803, 0.6347, 0.6483], ["O", 0.0422, 0.5829, 0.8654], ["Al", 0.6851, 0.9786, 0.6628], ["O", 0.3126, 0.8186, 0.8633], ["Al", 0.3134, 0.4861, 0.6599], ["O", 0.9862, 0.522, 0.9583], ["O", 0.5039, 0.0558, 0.853], ["Al", 0.9072, 0.6092, 0.9377], ["O", 0.9779, 0.0783, 0.8074], ["Al", 0.3501, 0.3569, 0.7784], ["Al", 0.1005, 0.9307, 0.9376], ["O", 0.0113, 0.8894, 0.7861], ["O", 0.2444, 0.0389, 0.8386], ["O", 0.4982, 0.9886, 0.962], ["Al", 0.4743, 0.9222, 0.8864], ["Ca", 0.3535, 0.537, 0.9287], ["O", 0.4004, 0.6755, 0.726], ["Al", 0.3683, 0.6112, 0.7968], ["O", 0.0192, 0.7697, 0.9201], ["O", 0.7919, 0.1519, 0.8287], ["O", 0.6726, 0.844, 0.7486], ["O", 0.2759, 0.4759, 0.7719], ["Al", 0.5812, 0.7639, 0.7174], ["O", 0.552, 0.0095, 0.6463], ["Al", 0.3301, 0.2262, 0.8974], ["Al", 0.2048, 0.0001, 0.6638], ["Al", 0.652, 0.2479, 0.7216], ["O", 0.2127, 0.9056, 0.9613], ["O", 0.5308, 0.1212, 0.6963], ["O", 0.4375, 0.4304, 0.7431], ["Al", 0.6802, 0.1324, 0.8574], ["O", 0.2359, 0.2974, 0.8121], ["Ca", 0.6887, 0.232, 0.9254], ["Al", 0.51, 0.8417, 0.9476], ["O", 0.0562, 0.2928, 0.8512], ["Al", 0.9289, 0.125, 0.8398], ["O", 0.6689, 0.8471, 0.9617], ["O", 0.0297, 0.145, 0.6919], ["Al", 0.6351, 0.6402, 0.8249], ["O", 0.1995, 0.1854, 0.7572], ["O", 0.2025, 0.6699, 0.7639], ["O", 0.6664, 0.3077, 0.6464], ["Al", 0.7587, 0.4938, 0.7923], ["O", 0.3722, 0.6915, 0.9628], ["O", 0.9928, 0.3593, 0.7929], ["Al", 0.8105, 0.2218, 0.7934], ["O", 0.6626, 0.9828, 0.8768], ["O", 0.3137, 0.4485, 0.6947], ["O", 0.1565, 0.3903, 0.96], ["Al", 0.1345, 0.3604, 0.8861], ["Al", 0.9615, 0.3533, 0.7194], ["O", 0.9965, 0.3662, 0.9073], ["O", 0.4836, 0.5266, 0.6458], ["Al", 0.3727, 0.0301, 0.9418], ["Al", 0.3486, 0.9612, 0.8326], ["O", 0.9415, 0.0625, 0.7454], ["Al", 0.6453, 0.6544, 0.6626], ["O", 0.2173, 0.8143, 0.8094], ["O", 0.8232, 0.4943, 0.9091], ["O", 0.4321, 0.2695, 0.7977], ["Al", 0.515, 0.3536, 0.9502], ["O", 0.7301, 0.8133, 0.8079], ["O", 0.8187, 0.6775, 0.96], ["O", 0.6643, 0.8185, 0.6481], ["O", 0.2086, 0.8488, 0.6474], ["O", 0.4827, 0.5549, 0.8052], ["Al", 0.0963, 0.1876, 0.726], ["Al", 0.9149, 0.4442, 0.8853], ["Al", 0.3239, 0.2185, 0.8302], ["Ca", 0.633, 0.4568, 0.8735], ["O", 0.2429, 0.0221, 0.7005], ["O", 0.8413, 0.1242, 0.6474], ["O", 0.7856, 0.201, 0.7271], ["O", 0.9596, 0.7838, 0.8361], ["Al", 0.6467, 0.8752, 0.7843], ["Al", 0.0031, 0.242, 0.6668], ["O", 0.6347, 0.6881, 0.8611], ["Al", 0.9086, 0.8962, 0.8207], ["O", 0.7038, 0.5426, 0.7624]]}, "structure_after_r2scan": {"lattice_angstrom": [[9.567, 5.524, 0.0], [-9.567, 5.524, 0.0], [0.0, 0.0, 46.206]], "sites_fractional": [["Ga", 0.0021, 0.5033, 0.6065], ["Ga", 0.1685, 0.8306, 0.6073], ["Ga", 0.0082, 0.9939, 0.609], ["Ga", 0.1628, 0.3267, 0.6049], ["Ga", 0.3316, 0.6608, 0.6064], ["Ga", 0.3364, 0.1612, 0.6077], ["Ga", 0.4985, 0.4966, 0.606], ["Ga", 0.6694, 0.8262, 0.6066], ["Ga", 0.5037, 0.993, 0.6063], ["Ga", 0.6689, 0.3286, 0.6074], ["Ga", 0.8301, 0.6586, 0.6096], ["Ga", 0.8326, 0.1582, 0.6073], ["N", 0.1711, 0.6669, 0.5921], ["N", 0.3374, 0.9959, 0.593], ["N", 0.1711, 0.1638, 0.5931], ["N", 0.331, 0.4949, 0.5926], ["N", 0.5016, 0.8261, 0.5937], ["N", 0.5009, 0.3304, 0.5941], ["N", 0.6666, 0.6614, 0.593], ["N", 0.8383, 0.9935, 0.594], ["N", 0.6688, 0.1613, 0.5929], ["N", 0.8312, 0.4957, 0.5935], ["N", 0.9976, 0.8226, 0.5941], ["N", 0.9955, 0.33, 0.5938], ["Ga", 0.1674, 0.6674, 0.5506], ["Ga", 0.3337, 0.9993, 0.551], ["Ga", 0.1674, 0.1657, 0.5511], ["Ga", 0.3332, 0.4997, 0.5506], ["Ga", 0.5001, 0.8324, 0.551], ["Ga", 0.5, 0.3327, 0.5514], ["Ga", 0.6675, 0.6663, 0.551], ["Ga", 0.8347, 0.9992, 0.5515], ["Ga", 0.6673, 0.1665, 0.551], ["Ga", 0.8328, 0.5001, 0.5514], ["Ga", 0.9991, 0.8314, 0.5518], ["Ga", 0.9987, 0.3331, 0.5512], ["N", 0.0, 0.5, 0.5372], ["N", 0.1667, 0.8333, 0.5372], ["N", 0.0, 0.0, 0.5372], ["N", 0.1667, 0.3333, 0.5372], ["N", 0.3333, 0.6667, 0.5372], ["N", 0.3333, 0.1667, 0.5372], ["N", 0.5, 0.5, 0.5372], ["N", 0.6667, 0.8333, 0.5372], ["N", 0.5, 0.0, 0.5372], ["N", 0.6667, 0.3333, 0.5372], ["N", 0.8333, 0.6667, 0.5372], ["N", 0.8333, 0.1667, 0.5372], ["Ga", 0.0, 0.5, 0.4948], ["Ga", 0.1667, 0.8333, 0.4948], ["Ga", 0.0, 0.0, 0.4948], ["Ga", 0.1667, 0.3333, 0.4948], ["Ga", 0.3333, 0.6667, 0.4948], ["Ga", 0.3333, 0.1667, 0.4948], ["Ga", 0.5, 0.5, 0.4948], ["Ga", 0.6667, 0.8333, 0.4948], ["Ga", 0.5, 0.0, 0.4948], ["Ga", 0.6667, 0.3333, 0.4948], ["Ga", 0.8333, 0.6667, 0.4948], ["Ga", 0.8333, 0.1667, 0.4948], ["N", 0.1667, 0.6667, 0.481], ["N", 0.3333, 1.0, 0.481], ["N", 0.1667, 0.1667, 0.481], ["N", 0.3333, 0.5, 0.481], ["N", 0.5, 0.8333, 0.481], ["N", 0.5, 0.3333, 0.481], ["N", 0.6667, 0.6667, 0.481], ["N", 0.8333, 1.0, 0.481], ["N", 0.6667, 0.1667, 0.481], ["N", 0.8333, 0.5, 0.481], ["N", 0.0, 0.8333, 0.481], ["N", 1.0, 0.3333, 0.481], ["Ga", 0.1667, 0.6667, 0.4386], ["Ga", 0.3333, 1.0, 0.4386], ["Ga", 0.1667, 0.1667, 0.4386], ["Ga", 0.3333, 0.5, 0.4386], ["Ga", 0.5, 0.8333, 0.4386], ["Ga", 0.5, 0.3333, 0.4386], ["Ga", 0.6667, 0.6667, 0.4386], ["Ga", 0.8333, 1.0, 0.4386], ["Ga", 0.6667, 0.1667, 0.4386], ["Ga", 0.8333, 0.5, 0.4386], ["Ga", 0.0, 0.8333, 0.4386], ["Ga", 1.0, 0.3333, 0.4386], ["N", 0.0, 0.5, 0.4248], ["N", 0.1667, 0.8333, 0.4248], ["N", 0.0, 0.0, 0.4248], ["N", 0.1667, 0.3333, 0.4248], ["N", 0.3333, 0.6667, 0.4248], ["N", 0.3333, 0.1667, 0.4248], ["N", 0.5, 0.5, 0.4248], ["N", 0.6667, 0.8333, 0.4248], ["N", 0.5, 0.0, 0.4248], ["N", 0.6667, 0.3333, 0.4248], ["N", 0.8333, 0.6667, 0.4248], ["N", 0.8333, 0.1667, 0.4248], ["Ga", 0.0, 0.5, 0.3824], ["Ga", 0.1667, 0.8333, 0.3824], ["Ga", 0.0, 0.0, 0.3824], ["Ga", 0.1667, 0.3333, 0.3824], ["Ga", 0.3333, 0.6667, 0.3824], ["Ga", 0.3333, 0.1667, 0.3824], ["Ga", 0.5, 0.5, 0.3824], ["Ga", 0.6667, 0.8333, 0.3824], ["Ga", 0.5, 0.0, 0.3824], ["Ga", 0.6667, 0.3333, 0.3824], ["Ga", 0.8333, 0.6667, 0.3824], ["Ga", 0.8333, 0.1667, 0.3824], ["N", 0.1667, 0.6667, 0.3685], ["N", 0.3333, 1.0, 0.3685], ["N", 0.1667, 0.1667, 0.3685], ["N", 0.3333, 0.5, 0.3685], ["N", 0.5, 0.8333, 0.3685], ["N", 0.5, 0.3333, 0.3685], ["N", 0.6667, 0.6667, 0.3685], ["N", 0.8333, 1.0, 0.3685], ["N", 0.6667, 0.1667, 0.3685], ["N", 0.8333, 0.5, 0.3685], ["N", 0.0, 0.8333, 0.3685], ["N", 1.0, 0.3333, 0.3685], ["H", 0.3333, 1.0, 0.3465], ["H", 0.1667, 0.1667, 0.3465], ["H", 0.3333, 0.5, 0.3465], ["H", 0.5, 0.8333, 0.3465], ["H", 0.6667, 0.6667, 0.3465], ["H", 0.6667, 0.1667, 0.3465], ["H", 0.8333, 0.5, 0.3465], ["H", 0.0, 0.8333, 0.3465], ["H", 1.0, 0.3333, 0.3465], ["Ga", 0.9989, 0.5096, 0.9995], ["Ga", 0.1728, 0.8436, 0.0], ["Ga", 0.9987, 0.0016, 0.9982], ["Ga", 0.166, 0.3448, 0.9978], ["Ga", 0.3344, 0.6699, 0.0009], ["Ga", 0.3382, 0.1709, 0.0012], ["Ga", 0.4958, 0.5046, 0.0006], ["Ga", 0.6647, 0.8392, 0.0022], ["Ga", 0.5003, 0.0037, 0.002], ["Ga", 0.6678, 0.339, 0.0005], ["Ga", 0.8287, 0.6691, 0.0007], ["Ga", 0.8337, 0.1764, 0.9979], ["N", 0.1671, 0.6736, 0.013], ["N", 0.3355, 0.0052, 0.0156], ["N", 0.1662, 0.1718, 0.0108], ["N", 0.3305, 0.5025, 0.0148], ["N", 0.5004, 0.8382, 0.0157], ["N", 0.5011, 0.3396, 0.015], ["N", 0.6646, 0.6714, 0.0142], ["N", 0.8364, 0.0086, 0.0126], ["N", 0.6676, 0.1716, 0.0138], ["N", 0.8335, 0.5064, 0.0142], ["N", 0.0005, 0.8366, 0.0132], ["N", 0.9988, 0.3414, 0.0136], ["Ga", 0.1666, 0.6674, 0.0557], ["Ga", 0.3337, 0.0005, 0.057], ["Ga", 0.1664, 0.1679, 0.0549], ["Ga", 0.3327, 0.4997, 0.0563], ["Ga", 0.4999, 0.8337, 0.057], ["Ga", 0.5005, 0.3343, 0.0564], ["Ga", 0.6661, 0.6666, 0.0564], ["Ga", 0.8345, 0.0022, 0.0555], ["Ga", 0.6674, 0.1675, 0.056], ["Ga", 0.8336, 0.5007, 0.0563], ["Ga", 0.0003, 0.8339, 0.0557], ["Ga", 0.9999, 0.3344, 0.0555], ["N", 0.0, 0.5, 0.0701], ["N", 0.1667, 0.8333, 0.0701], ["N", 0.0, 0.0, 0.0701], ["N", 0.1667, 0.3333, 0.0701], ["N", 0.3333, 0.6667, 0.0701], ["N", 0.3333, 0.1667, 0.0701], ["N", 0.5, 0.5, 0.0701], ["N", 0.6667, 0.8333, 0.0701], ["N", 0.5, 0.0, 0.0701], ["N", 0.6667, 0.3333, 0.0701], ["N", 0.8333, 0.6667, 0.0701], ["N", 0.8333, 0.1667, 0.0701], ["Ga", 0.0, 0.5, 0.1124], ["Ga", 0.1667, 0.8333, 0.1124], ["Ga", 0.0, 0.0, 0.1124], ["Ga", 0.1667, 0.3333, 0.1124], ["Ga", 0.3333, 0.6667, 0.1124], ["Ga", 0.3333, 0.1667, 0.1124], ["Ga", 0.5, 0.5, 0.1124], ["Ga", 0.6667, 0.8333, 0.1124], ["Ga", 0.5, 0.0, 0.1124], ["Ga", 0.6667, 0.3333, 0.1124], ["Ga", 0.8333, 0.6667, 0.1124], ["Ga", 0.8333, 0.1667, 0.1124], ["N", 0.1667, 0.6667, 0.1263], ["N", 0.3333, 1.0, 0.1263], ["N", 0.1667, 0.1667, 0.1263], ["N", 0.3333, 0.5, 0.1263], ["N", 0.5, 0.8333, 0.1263], ["N", 0.5, 0.3333, 0.1263], ["N", 0.6667, 0.6667, 0.1263], ["N", 0.8333, 1.0, 0.1263], ["N", 0.6667, 0.1667, 0.1263], ["N", 0.8333, 0.5, 0.1263], ["N", 0.0, 0.8333, 0.1263], ["N", 1.0, 0.3333, 0.1263], ["Ga", 0.1667, 0.6667, 0.1686], ["Ga", 0.3333, 1.0, 0.1686], ["Ga", 0.1667, 0.1667, 0.1686], ["Ga", 0.3333, 0.5, 0.1686], ["Ga", 0.5, 0.8333, 0.1686], ["Ga", 0.5, 0.3333, 0.1686], ["Ga", 0.6667, 0.6667, 0.1686], ["Ga", 0.8333, 1.0, 0.1686], ["Ga", 0.6667, 0.1667, 0.1686], ["Ga", 0.8333, 0.5, 0.1686], ["Ga", 0.0, 0.8333, 0.1686], ["Ga", 1.0, 0.3333, 0.1686], ["N", 0.0, 0.5, 0.1825], ["N", 0.1667, 0.8333, 0.1825], ["N", 0.0, 0.0, 0.1825], ["N", 0.1667, 0.3333, 0.1825], ["N", 0.3333, 0.6667, 0.1825], ["N", 0.3333, 0.1667, 0.1825], ["N", 0.5, 0.5, 0.1825], ["N", 0.6667, 0.8333, 0.1825], ["N", 0.5, 0.0, 0.1825], ["N", 0.6667, 0.3333, 0.1825], ["N", 0.8333, 0.6667, 0.1825], ["N", 0.8333, 0.1667, 0.1825], ["Ga", 0.0, 0.5, 0.2248], ["Ga", 0.1667, 0.8333, 0.2248], ["Ga", 0.0, 0.0, 0.2248], ["Ga", 0.1667, 0.3333, 0.2248], ["Ga", 0.3333, 0.6667, 0.2248], ["Ga", 0.3333, 0.1667, 0.2248], ["Ga", 0.5, 0.5, 0.2248], ["Ga", 0.6667, 0.8333, 0.2248], ["Ga", 0.5, 0.0, 0.2248], ["Ga", 0.6667, 0.3333, 0.2248], ["Ga", 0.8333, 0.6667, 0.2248], ["Ga", 0.8333, 0.1667, 0.2248], ["N", 0.1667, 0.6667, 0.2387], ["N", 0.3333, 1.0, 0.2387], ["N", 0.1667, 0.1667, 0.2387], ["N", 0.3333, 0.5, 0.2387], ["N", 0.5, 0.8333, 0.2387], ["N", 0.5, 0.3333, 0.2387], ["N", 0.6667, 0.6667, 0.2387], ["N", 0.8333, 1.0, 0.2387], ["N", 0.6667, 0.1667, 0.2387], ["N", 0.8333, 0.5, 0.2387], ["N", 0.0, 0.8333, 0.2387], ["N", 1.0, 0.3333, 0.2387], ["H", 0.3333, 1.0, 0.2608], ["H", 0.1667, 0.1667, 0.2608], ["H", 0.3333, 0.5, 0.2608], ["H", 0.5, 0.8333, 0.2608], ["H", 0.6667, 0.6667, 0.2608], ["H", 0.6667, 0.1667, 0.2608], ["H", 0.8333, 0.5, 0.2608], ["H", 0.0, 0.8333, 0.2608], ["H", 1.0, 0.3333, 0.2608], ["O", 0.1051, 0.346, 0.7306], ["Al", 0.7121, 0.8456, 0.8775], ["Al", 0.0276, 0.7583, 0.8047], ["O", 0.8673, 0.9555, 0.8555], ["O", 0.6639, 0.3583, 0.9612], ["O", 0.6861, 0.5148, 0.8252], ["O", 0.936, 0.4651, 0.7398], ["O", 0.4664, 0.0391, 0.911], ["O", 0.0167, 0.565, 0.6434], ["O", 0.229, 0.0433, 0.9145], ["O", 0.4265, 0.0126, 0.7972], ["O", 0.3866, 0.1754, 0.9624], ["O", 0.7451, 0.2838, 0.8748], ["Ca", 0.0782, 0.8176, 0.8735], ["O", 0.9361, 0.5818, 0.7933], ["O", 0.4977, 0.1731, 0.7464], ["Al", 0.1219, 0.3691, 0.8162], ["O", 0.2041, 0.2803, 0.905], ["O", 0.4878, 0.3235, 0.9133], ["Al", 0.174, 0.6784, 0.6609], ["Al", 0.9947, 0.3662, 0.9461], ["O", 0.1643, 0.6766, 0.6976], ["O", 0.4484, 0.7847, 0.7906], ["Al", 0.7583, 0.0237, 0.7371], ["O", 0.2444, 0.528, 0.8831], ["Al", 0.7975, 0.8214, 0.9451], ["Al", 0.5256, 0.1488, 0.6598], ["O", 0.6648, 0.4008, 0.7097], ["O", 0.3883, 0.286, 0.8625], ["O", 0.6218, 0.6399, 0.7022], ["O", 0.0679, 0.9973, 0.6451], ["Al", 0.0317, 0.0467, 0.7744], ["O", 0.3436, 0.893, 0.7415], ["Al", 0.3754, 0.0423, 0.7212], ["O", 0.7132, 0.0504, 0.7756], ["O", 0.6939, 0.2956, 0.7909], ["Al", 0.259, 0.7172, 0.7283], ["Al", 0.5089, 0.1827, 0.7841], ["O", 0.2205, 0.5528, 0.8237], ["O", 0.3655, 0.1317, 0.6469], ["Al", 0.6034, 0.4949, 0.7304], ["O", 0.1552, 0.338, 0.6447], ["O", 0.7789, 0.8253, 0.9093], ["O", 0.8431, 0.2172, 0.9588], ["Al", 0.023, 0.5154, 0.772], ["O", 0.9722, 0.9555, 0.9577], ["Al", 0.2997, 0.4712, 0.7311], ["O", 0.6634, 0.9315, 0.7006], ["Al", 0.205, 0.622, 0.8586], ["O", 0.9473, 0.3493, 0.6826], ["Ca", 0.8377, 0.4837, 0.6746], ["O", 0.4646, 0.7904, 0.9113], ["Al", 0.3248, 0.8426, 0.7799], ["O", 0.4744, 0.4777, 0.9614], ["O", 0.3009, 0.634, 0.6471], ["O", 0.7769, 0.6313, 0.6485], ["O", 0.0291, 0.5732, 0.8651], ["Al", 0.6826, 0.9753, 0.6632], ["O", 0.2994, 0.8087, 0.8633], ["Al", 0.3107, 0.4827, 0.66], ["O", 0.9788, 0.5174, 0.9582], ["O", 0.4905, 0.0463, 0.8531], ["Al", 0.898, 0.6026, 0.9375], ["O", 0.9616, 0.069, 0.8073], ["Al", 0.3388, 0.35, 0.7788], ["Al", 0.0923, 0.9236, 0.9373], ["O", 0.9983, 0.8819, 0.7858], ["O", 0.2309, 0.0307, 0.8392], ["O", 0.4915, 0.9839, 0.9619], ["Al", 0.4612, 0.9127, 0.8861], ["Ca", 0.3456, 0.5339, 0.9281], ["O", 0.3906, 0.6683, 0.7262], ["Al", 0.3537, 0.602, 0.7965], ["O", 0.0103, 0.7627, 0.92], ["O", 0.7796, 0.1447, 0.8291], ["O", 0.66, 0.837, 0.749], ["O", 0.263, 0.4666, 0.7716], ["Al", 0.5718, 0.7577, 0.7176], ["O", 0.5507, 0.0075, 0.6466], ["Al", 0.319, 0.2196, 0.8974], ["Al", 0.2014, 0.9955, 0.6638], ["Al", 0.6432, 0.2424, 0.7221], ["O", 0.2053, 0.9001, 0.9612], ["O", 0.5241, 0.1154, 0.6966], ["O", 0.4281, 0.4229, 0.7435], ["Al", 0.6666, 0.1228, 0.8575], ["O", 0.2216, 0.2873, 0.8121], ["Ca", 0.6804, 0.2229, 0.9254], ["Al", 0.5029, 0.8372, 0.9472], ["O", 0.0435, 0.2832, 0.8514], ["Al", 0.9151, 0.1153, 0.84], ["O", 0.6625, 0.8437, 0.9615], ["O", 0.0268, 0.1375, 0.6915], ["Al", 0.6195, 0.6298, 0.8249], ["O", 0.188, 0.1763, 0.7573], ["O", 0.1916, 0.6622, 0.7642], ["O", 0.6637, 0.3049, 0.6468], ["Al", 0.7467, 0.486, 0.7925], ["O", 0.367, 0.6875, 0.9628], ["O", 0.9799, 0.351, 0.793], ["Al", 0.7976, 0.2139, 0.7938], ["O", 0.6494, 0.9722, 0.8764], ["O", 0.311, 0.4439, 0.6946], ["O", 0.1504, 0.3875, 0.9599], ["Al", 0.1228, 0.3518, 0.8862], ["Al", 0.9526, 0.345, 0.7198], ["O", 0.9857, 0.3593, 0.9073], ["O", 0.4807, 0.524, 0.6457], ["Al", 0.3647, 0.0252, 0.9416], ["Al", 0.3351, 0.9533, 0.8328], ["O", 0.93, 0.0561, 0.7453], ["Al", 0.642, 0.6513, 0.6629], ["O", 0.204, 0.8072, 0.8095], ["O", 0.8132, 0.4874, 0.9091], ["O", 0.4193, 0.2609, 0.798], ["Al", 0.5082, 0.3488, 0.9499], ["O", 0.715, 0.803, 0.8079], ["O", 0.8116, 0.6727, 0.96], ["O", 0.6618, 0.8154, 0.6482], ["O", 0.2055, 0.8438, 0.6475], ["O", 0.4671, 0.5442, 0.8052], ["Al", 0.0865, 0.1778, 0.7259], ["Al", 0.9024, 0.4352, 0.8852], ["Al", 0.3097, 0.2095, 0.8303], ["Ca", 0.6203, 0.4481, 0.8732], ["O", 0.2363, 0.0153, 0.7005], ["O", 0.8388, 0.12, 0.6474], ["O", 0.7759, 0.1942, 0.7274], ["O", 0.9451, 0.7742, 0.8355], ["Al", 0.6329, 0.8674, 0.7847], ["Al", 0.0004, 0.2376, 0.6672], ["O", 0.6216, 0.6782, 0.8611], ["Al", 0.8943, 0.887, 0.8203], ["O", 0.6943, 0.5357, 0.7623]]}, "definitions": "The barrier for holes is the channel's valence edge less the insulator's, and that for electrons is the insulator's conduction edge less the channel's. By our own rule, the glass's valence edge passes over one filled level for every 20 anions, which in oxides usually puts it 0.2 to 0.7 eV under the highest, and with nitrogen can put it further. Its conduction edge passes over up to as many empty levels that are spread over fewer than ten atoms.", "run_times": ["r²SCAN and HSE06 on the channel's crystal (4 atoms): 11 s on 16 vCPUs (Intel Xeon).", "melt, quench and vibrations of the glass with PET-MAD, 6 runs (125 atoms): 3,064 to 3,245 s each on 4 vCPUs (AMD EPYC).", "r²SCAN relaxation of the glass in the DFT code, 6 runs (125 atoms): 121 to 544 s each on 16 vCPUs (AMD EPYC).", "levels of the glass in the DFT code, once with HSE06 and twice with dielectric-dependent PBE0, 6 runs (125 atoms): 179 to 250 s each on 16 vCPUs (AMD EPYC).", "melt and quench of the insulator on the channel with PET-MAD, 10 runs (302 atoms): 828 to 2,886 s each on 16 vCPUs (AMD EPYC, Intel Xeon).", "r²SCAN relaxation of the stack in the DFT code, 10 runs (392 atoms): 295 to 437 s each on 16 vCPUs (AMD EPYC, Intel Xeon)."]}